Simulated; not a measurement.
{"material": "Cr(110) on HfO₂(−111) (baddeleyite structure)", "family": "metal films on oxides and halides", "design": {"metal": "Cr(110)", "substrate": "HfO2(-111)"}, "interface": "Cr(110) on HfO₂(−111) (baddeleyite structure)", "metal_structure": "bcc", "model": "A clean film on a clean face, at 0 K. It is strained to a common cell with at least six of its atoms to a layer, and never to a smaller one or a multiple of that, even where the two lattices match, so it usually meets the face at many different sites. The work of adhesion is the work to part them, or twice the metal's surface energy if that is less. The contact angle follows from it by the Young–Dupré equation.", "method": "r²SCAN+rVV10 with PAW at 450 eV, in our DFT code. The learned potential PET-MAD searched for the face's reconstruction and the film's placing, and DFT relaxed the lowest that it found, with the ceramic's lower half held and the film's outer layers rigid. There is no dipole correction. Each material's crystal and surface energy, and an insulator's band edges, were calculated once beforehand, and aren't among this design's timed runs.", "check_against_measurements": {"summary": "The work of adhesion was compared with published wetting, mostly read at second hand (Harding 1970, Ogino 1973, Li 1992, Gladkikh 2015, and others). Nearly all is of liquid drops, whose works were divided by 0.78, the median ratio of the liquids' measured tensions to the calculated surface energies. On 46 pairs, changes were 0.73 J/m² off, against 0.84 for predicting none, but changes of substrate alone were no better than predicting none, and Fe, Co and Ni on silica came out about 1 J/m² too low. So the least change is supported only for a change of metal. A single contact angle, fitted to all pairs, does better, at 0.60. Pairs that reacted in the laboratory were left out, though some are allowed here, such as Ti on MgO. The angle was not scored, and the height and the barrier are unchecked. Three pairs that were found later, on Y₂O₃ and BaTiO₃, were missed by 0.4 to 0.6 J/m², and leave those figures nearly as they are. Only 16 of the listed crystals were compared, so the rest are unchecked, as are films of Sb, Bi and compounds.", "properties": {"work of adhesion": {"bar": "missed, with an error in a change of 0.73 J/m² where at most 0.45 was allowed, and 73% of signs right where 80% were needed", "least_change_taken_as_resolved": "0.8 J/m²"}}, "failed": {"a work of adhesion's change between two substrates": "an error in a change of 0.68 J/m², against a bar of 0.45 and 0.60 for predicting no change"}}, "warnings": ["This method makes chromium far too magnetic, with 2.4 to 2.8 μB inside test films and a lattice constant of 2.945 Å in our DFT code, and 2.7 μB and 2.950 Å for the crystal in VASP, against a measured 0.62 μB and 2.884 Å (as quoted by Harris-Lee et al. 2021, arXiv:2103.02532). Held nonmagnetic, in cells of other strains, its surface energy was a quarter higher, and its work to part about 0.1 J/m² higher on three oxides and 1.0 higher on one nitride. So its values needn't be real chromium's.", "The pair was screened for reactions by a potential with no spin, which can miss this metal's."], "work_of_adhesion_J_per_m2": 2.07, "work_to_part_J_per_m2": 2.07, "work_to_part_before_sides_relax_J_per_m2": 2.75, "work_to_part_by_PET_MAD_J_per_m2": 1.96, "contact_angle_degrees": 110, "metal_surface_energy_J_per_m2": 3.13, "ceramic_surface_energy_mean_of_both_faces_J_per_m2": 1.49, "first_layer_above_highest_ceramic_atom_angstrom": 1.36, "first_layer_to_nearest_ceramic_atom": {"Cr–O": {"least_angstrom": 2.03, "mean_angstrom": 2.17}, "Cr–Hf": {"least_angstrom": 2.76, "mean_angstrom": 3.05}}, "area_angstrom2": 87.3, "film_principal_strains": [0.0556, -0.0368], "angle_as_laid_between_film_shortest_in_plane_bond_and_face_shortest_repeat_degrees": 21.1, "k_mesh": [4, 2, 1], "electron_barrier_with_HSE06_edges_eV": 1.52, "ceramic_HSE06_gap_on_its_mesh_eV": 5.71, "barrier_range_over_the_middle_atoms_eV": 0.79, "barrier_definition": "The bulk's HSE06 conduction edge, lined up on the electrostatic potential at the slab's middle atoms, less the slab's r²SCAN+rVV10 Fermi level. The range is the span of those atoms' line-ups. That span is between single sites of a thin, relaxed slab, and isn't the mean's error. In 101 test designs the innermost atoms alone moved the mean by at most about 0.25 eV.", "bulk_HSE06_and_r2SCAN_edges_seconds_on_16_CPUs": 60, "structure_relaxed_by_PET_MAD": {"cell_angstrom": [[3.222, 6.513, 0.0], [-10.182, 6.513, 0.0], [0.0, 0.0, 27.083]], "elements": ["O", "O", "O", "O", "O", "O", "Hf", "Hf", "O", "O", "Hf", "Hf", "Hf", "Hf", "O", "O", "Hf", "Hf", "O", "O", "O", "O", "O", "O", "O", "O", "O", "O", "O", "O", "Hf", "Hf", "O", "O", "Hf", "Hf", "Hf", "Hf", "O", "O", "Hf", "Hf", "O", "O", "O", "O", "O", "O", "O", "O", "O", "O", "O", "O", "Hf", "Hf", "O", "O", "Hf", "Hf", "Hf", "Hf", "O", "O", "Hf", "Hf", "O", "O", "O", "O", "O", "O", "Cr", "Cr", "Cr", "Cr", "Cr", "Cr", "Cr", "Cr", "Cr", "Cr", "Cr", "Cr", "Cr", "Cr", "Cr", "Cr", "Cr", "Cr", "Cr", "Cr", "Cr", "Cr", "Cr", "Cr", "Cr", "Cr", "Cr", "Cr", "Cr", "Cr", "Cr", "Cr", "Cr", "Cr", "Cr", "Cr", "Cr", "Cr", "Cr", "Cr", "Cr", "Cr", "Cr", "Cr", "Cr", "Cr", "Cr", "Cr", "Cr", "Cr", "Cr", "Cr", "Cr", "Cr", "Cr", "Cr"], "positions_angstrom": [[-1.777, 8.103, 5.5], [-8.479, 8.103, 5.5], [-2.051, 2.442, 5.941], [-5.531, 8.955, 5.941], [-3.516, 5.781, 6.031], [-6.996, 12.294, 6.031], [-0.054, 1.502, 6.378], [-3.534, 8.015, 6.378], [0.093, 3.618, 6.38], [-3.387, 10.131, 6.38], [-1.897, 4.388, 6.647], [-5.377, 10.902, 6.647], [1.404, 5.097, 6.925], [-5.298, 5.097, 6.925], [-0.534, 5.974, 6.684], [-7.236, 5.974, 6.684], [-0.424, 8.026, 6.936], [-7.126, 8.026, 6.936], [-3.848, 3.661, 7.434], [-7.328, 10.174, 7.434], [1.572, 7.061, 7.64], [-5.13, 7.061, 7.64], [-2.363, 7.959, 7.983], [-9.065, 7.959, 7.983], [-1.662, 4.091, 8.615], [-5.142, 10.605, 8.615], [1.119, 4.788, 8.985], [-5.583, 4.788, 8.985], [-0.148, 8.24, 9.221], [-6.85, 8.24, 9.221], [-3.614, 3.913, 9.527], [-7.094, 10.426, 9.527], [-3.41, 5.942, 9.63], [-6.89, 12.456, 9.63], [1.348, 6.828, 9.787], [-5.354, 6.828, 9.787], [-2.122, 7.497, 9.957], [-8.824, 7.497, 9.957], [-0.597, 1.865, 10.162], [-4.077, 8.378, 10.162], [-0.389, 3.881, 10.228], [-3.869, 10.394, 10.228], [-0.609, 6.073, 10.555], [-7.311, 6.073, 10.554], [-1.882, 9.522, 10.778], [-8.584, 9.522, 10.778], [-2.318, 3.822, 11.14], [-5.798, 10.336, 11.14], [1.562, 6.32, 11.825], [-5.14, 6.32, 11.825], [-2.359, 7.249, 12.126], [-9.061, 7.249, 12.126], [-0.113, 4.085, 12.394], [-3.593, 10.599, 12.394], [-0.386, 6.301, 12.646], [-7.088, 6.301, 12.646], [-0.151, 8.304, 12.8], [-6.853, 8.304, 12.801], [-2.127, 9.194, 12.985], [1.354, 2.68, 12.984], [-2.061, 3.353, 13.145], [-5.541, 9.866, 13.144], [-4.044, 4.154, 13.517], [-7.524, 10.667, 13.517], [2.919, 6.282, 13.338], [-3.784, 6.282, 13.339], [-0.544, 1.925, 13.862], [-4.024, 8.438, 13.862], [-1.926, 5.374, 13.696], [-5.406, 11.887, 13.697], [0.824, 6.159, 14.422], [-5.878, 6.159, 14.422], [-4.861, 19.418, 15.922], [-8.411, 15.664, 15.774], [-9.166, 18.479, 15.692], [-13.384, 17.665, 15.71], [-9.665, 21.296, 15.665], [-13.989, 20.462, 15.656], [-4.239, 16.715, 15.617], [-5.686, 11.966, 15.691], [-6.184, 14.783, 15.666], [-6.682, 17.666, 15.71], [-10.941, 16.715, 15.617], [-7.287, 20.462, 15.656], [-11.563, 19.418, 15.922], [-11.891, 22.177, 15.776], [-5.877, 13.412, 17.569], [-6.369, 16.202, 17.543], [-7.0, 18.979, 17.575], [-11.232, 18.026, 17.592], [-10.7, 15.261, 17.522], [-11.757, 20.866, 17.602], [-12.306, 23.642, 17.562], [-4.53, 18.026, 17.592], [-8.277, 14.354, 17.602], [-8.826, 17.128, 17.562], [-9.849, 22.715, 17.543], [-9.357, 19.926, 17.569], [-13.702, 18.979, 17.575], [-3.997, 15.261, 17.522], [-4.801, 19.449, 19.5], [-8.557, 15.728, 19.5], [-9.091, 18.519, 19.5], [-13.381, 17.588, 19.5], [-9.625, 21.31, 19.5], [-13.915, 20.38, 19.5], [-4.267, 16.658, 19.5], [-5.611, 12.006, 19.5], [-6.145, 14.797, 19.5], [-6.679, 17.588, 19.5], [-10.969, 16.658, 19.5], [-7.213, 20.38, 19.5], [-11.503, 19.449, 19.5], [-12.037, 22.241, 19.5], [-5.878, 13.401, 21.583], [-6.412, 16.193, 21.583], [-6.946, 18.984, 21.583], [-11.236, 18.054, 21.583], [-10.702, 15.262, 21.583], [-11.77, 20.845, 21.583], [-12.304, 23.636, 21.583], [-4.534, 18.054, 21.583], [-8.29, 14.332, 21.583], [-8.824, 17.123, 21.583], [-9.892, 22.706, 21.583], [-9.358, 19.915, 21.583], [-13.648, 18.984, 21.583], [-4.0, 15.262, 21.583]]}, "structure_relaxed_by_DFT": {"cell_angstrom": [[3.222, 6.513, 0.0], [-10.182, 6.513, 0.0], [0.0, 0.0, 27.083]], "elements": ["O", "O", "O", "O", "O", "O", "Hf", "Hf", "O", "O", "Hf", "Hf", "Hf", "Hf", "O", "O", "Hf", "Hf", "O", "O", "O", "O", "O", "O", "O", "O", "O", "O", "O", "O", "Hf", "Hf", "O", "O", "Hf", "Hf", "Hf", "Hf", "O", "O", "Hf", "Hf", "O", "O", "O", "O", "O", "O", "O", "O", "O", "O", "O", "O", "Hf", "Hf", "O", "O", "Hf", "Hf", "Hf", "Hf", "O", "O", "Hf", "Hf", "O", "O", "O", "O", "O", "O", "Cr", "Cr", "Cr", "Cr", "Cr", "Cr", "Cr", "Cr", "Cr", "Cr", "Cr", "Cr", "Cr", "Cr", "Cr", "Cr", "Cr", "Cr", "Cr", "Cr", "Cr", "Cr", "Cr", "Cr", "Cr", "Cr", "Cr", "Cr", "Cr", "Cr", "Cr", "Cr", "Cr", "Cr", "Cr", "Cr", "Cr", "Cr", "Cr", "Cr", "Cr", "Cr", "Cr", "Cr", "Cr", "Cr", "Cr", "Cr", "Cr", "Cr", "Cr", "Cr", "Cr", "Cr", "Cr", "Cr"], "positions_angstrom": [[-1.777, 8.103, 5.5], [-8.479, 8.103, 5.5], [-2.051, 2.442, 5.941], [-5.531, 8.955, 5.941], [-3.516, 5.781, 6.031], [-6.996, 12.294, 6.031], [-0.054, 1.502, 6.378], [-3.534, 8.015, 6.378], [0.093, 3.618, 6.38], [-3.387, 10.131, 6.38], [-1.897, 4.388, 6.647], [-5.377, 10.902, 6.647], [1.404, 5.097, 6.925], [-5.298, 5.097, 6.925], [-0.534, 5.974, 6.684], [-7.236, 5.974, 6.684], [-0.424, 8.026, 6.936], [-7.126, 8.026, 6.936], [-3.848, 3.661, 7.434], [-7.328, 10.174, 7.434], [1.572, 7.061, 7.64], [-5.13, 7.061, 7.64], [-2.363, 7.959, 7.983], [-9.065, 7.959, 7.983], [-1.662, 4.091, 8.615], [-5.142, 10.605, 8.615], [1.119, 4.788, 8.985], [-5.583, 4.788, 8.985], [-0.148, 8.24, 9.221], [-6.85, 8.24, 9.221], [-3.614, 3.913, 9.527], [-7.094, 10.426, 9.527], [-3.41, 5.942, 9.63], [-6.89, 12.456, 9.63], [1.348, 6.828, 9.787], [-5.354, 6.828, 9.787], [-2.122, 7.497, 9.957], [-8.824, 7.497, 9.957], [-0.606, 1.867, 10.148], [-4.086, 8.38, 10.148], [-0.392, 3.889, 10.231], [-3.872, 10.402, 10.231], [-0.618, 6.069, 10.533], [-7.32, 6.069, 10.533], [-1.892, 9.523, 10.746], [-8.595, 9.523, 10.746], [-2.32, 3.839, 11.121], [-5.8, 10.352, 11.121], [1.562, 6.258, 11.786], [-5.14, 6.258, 11.786], [-2.38, 7.237, 12.097], [-9.082, 7.237, 12.097], [-0.125, 4.042, 12.372], [-3.605, 10.555, 12.372], [-0.373, 6.312, 12.656], [-7.075, 6.312, 12.656], [-0.133, 8.309, 12.638], [-6.835, 8.309, 12.638], [-2.133, 9.173, 12.937], [1.347, 2.66, 12.937], [-2.054, 3.324, 13.111], [-5.534, 9.837, 13.111], [-4.047, 4.129, 13.444], [-7.528, 10.642, 13.444], [2.902, 6.26, 13.308], [-3.8, 6.26, 13.308], [-0.546, 1.885, 13.839], [-4.026, 8.398, 13.839], [-1.934, 5.353, 13.651], [-5.414, 11.866, 13.651], [0.865, 6.17, 14.373], [-5.837, 6.17, 14.373], [-4.835, 19.398, 15.954], [-8.552, 15.663, 15.823], [-9.2, 18.475, 15.678], [-13.445, 17.612, 15.747], [-9.69, 21.274, 15.66], [-13.998, 20.336, 15.705], [-4.308, 16.627, 15.555], [-5.72, 11.962, 15.678], [-6.21, 14.761, 15.66], [-6.743, 17.612, 15.747], [-11.01, 16.627, 15.555], [-7.296, 20.336, 15.705], [-11.537, 19.398, 15.954], [-12.033, 22.176, 15.823], [-5.906, 13.375, 17.807], [-6.423, 16.165, 17.79], [-6.997, 18.95, 17.838], [-11.247, 18.003, 17.822], [-10.752, 15.228, 17.774], [-11.803, 20.814, 17.859], [-12.338, 23.604, 17.797], [-4.544, 18.003, 17.822], [-8.323, 14.301, 17.859], [-8.858, 17.09, 17.797], [-9.903, 22.678, 17.79], [-9.386, 19.888, 17.807], [-13.699, 18.95, 17.838], [-4.05, 15.228, 17.774], [-4.831, 19.416, 19.889], [-8.587, 15.695, 19.889], [-9.121, 18.486, 19.889], [-13.411, 17.556, 19.889], [-9.655, 21.278, 19.889], [-13.945, 20.347, 19.889], [-4.297, 16.625, 19.889], [-5.641, 11.973, 19.889], [-6.175, 14.764, 19.889], [-6.709, 17.556, 19.889], [-10.999, 16.625, 19.889], [-7.243, 20.347, 19.889], [-11.533, 19.416, 19.889], [-12.067, 22.208, 19.889], [-5.908, 13.368, 21.971], [-6.442, 16.16, 21.971], [-6.976, 18.951, 21.971], [-11.266, 18.021, 21.971], [-10.732, 15.229, 21.971], [-11.8, 20.812, 21.971], [-12.334, 23.604, 21.971], [-4.564, 18.021, 21.972], [-8.32, 14.299, 21.972], [-8.854, 17.09, 21.972], [-9.922, 22.673, 21.972], [-9.388, 19.882, 21.972], [-13.678, 18.951, 21.972], [-4.03, 15.229, 21.972]]}, "run_times": ["search of a film's placings with PET-MAD (128 atoms): 135 s on 16 vCPUs (AMD EPYC).", "r²SCAN+rVV10 relaxation of a slab in our DFT code (128 atoms): 792 s on 60 vCPUs (AMD EPYC).", "r²SCAN+rVV10 relaxation of a slab in our DFT code, 5 runs (56 to 72 atoms): 35 to 479 s each on 16 vCPUs (AMD EPYC, Intel Xeon).", "r²SCAN+rVV10 levels of a slab in our DFT code (128 atoms): 217 s on 60 vCPUs (AMD EPYC)."]}